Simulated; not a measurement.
{"material": "amorphous Zr₅₀La₂₉Hf₂₁ oxide", "family": "amorphous high-κ oxides", "design": {"base": "Zr", "second": "Hf", "second_percent": 21, "third": "La", "third_percent": 29, "fourth": null, "fourth_percent": 0, "nitrogen": 0}, "nominal_atomic_percent": {"Hf": 7.36, "La": 10.16, "O": 64.97, "Zr": 17.51}, "method": "One cell of this glass, which learned potentials quenched from the melt and DFT then relaxed. One cell's values scatter about the glass's. Springs kept the hot anions from pairing. So fast a quench leaves more disorder than a real glass has, and the composition may really crystallise or unmix. VASP then calculated the cells in r²SCAN+rVV10 at one k-point, without spin. A cell counts as relaxed if no force is over 0.15 eV/Å. A learned potential proposes how the ions follow a strain or a field, and directions in which it slides are pinned. That can leave one cell's modulus a fifth too high. The moduli are Voigt's averages, an upper bound. Neighbours are counted within 1.32 times the cation's usual distance to its three nearest anions, and their means are over the cations. The mean bond length averages each kind of bond's median. The formation energy is from the elements' crystals and molecules, whose runs had their own cutoff and k-meshes, with no correction. The electrons' responses are plain r²SCAN's. The spectrum is of independent electrons on a finer mesh, with the empty bands raised by HSE06's shift. Tauc's line is fitted where α is 30,000 to 200,000 per cm, and no gap is given where it ends well below the cells' lowest transitions. The index is at 633 nm, from ε∞ in a finite field, with that spectrum's dispersion.", "check_against_measurements": {"summary": "Against measurements on dense films and bulk glasses of oxides and oxynitrides, this method's mean error, and its root-mean-square error in a change, were: density 1% low and 5% (45 cases); Young's modulus 18% low and 21% (29 cases); index 1% high and 3% (34 cases); dielectric constant κ 3% low and 37% (76 cases); Tauc gap 13% low and 23% (31 cases, and 1 with no value). Over amorphous materials of all sorts, they were 1% high and 2% for 50 bond lengths, and 1% high and 13% for 53 coordination numbers. No formation energy or thermal conductivity was compared.", "properties": {"density": {"bar": "met", "least_change_taken_as_resolved": "12%"}, "Young's modulus": {"bar": "missed, with an error in a change of 21% (23% among films), against a bar of 11% and 64% for predicting no change", "least_change_taken_as_resolved": "26%"}, "refractive index": {"bar": "missed, with an error in a change of 4.1% among films, against a bar of 3.5% and 19% for predicting no change", "least_change_taken_as_resolved": "7%"}, "dielectric constant κ": {"bar": "missed, with an error in a change of 37% (45% among films), against a bar of 15% and 90% for predicting no change", "least_change_taken_as_resolved": "57%"}, "Tauc gap": {"bar": "missed, with an error in a change of 23%, against a bar of 9% and 39% for predicting no change", "least_change_taken_as_resolved": "26%"}, "mean bond length": {"bar": "missed, with an error in a change of 2.7% among films, against a bar of 2% and 22% for predicting no change", "least_change_taken_as_resolved": "4%"}, "mean coordination number": {"bar": "missed, with an error in a change of 13% (15% among films), against a bar of 10% and 69% for predicting no change", "least_change_taken_as_resolved": "17%"}}}, "known_limit": "In the comparison with measurements, five of nine films with much La or Zr had a calculated κ of 1.6 to 1.8 times the measured one, though two of LaLuO₃ had a third too little. So a rise in κ that comes from adding either may not be real.", "atoms_in_the_cell": {"Hf": 7, "La": 10, "O": 63, "Zr": 17}, "density_g_per_cm3": 6.43, "youngs_modulus_gpa": 96.099, "mean_coordination": 6.412, "mean_bond_length_angstrom": 2.23, "formation_energy_ev_per_atom": -3.716, "bulk_modulus_gpa": 96.268, "shear_modulus_gpa": 36.029, "failures": [], "structure_from_the_learned_potential": {"cubic_cell_side_angstrom": 11.017, "positions_angstrom": {"Hf": [[10.777, 5.838, 9.614], [1.392, 8.555, 10.798], [2.993, 8.558, 7.422], [10.378, 0.239, 1.447], [9.449, 3.585, 0.512], [9.906, 3.123, 7.088], [10.642, 8.498, 4.14]], "La": [[6.677, 8.884, 7.936], [1.216, 5.865, 1.806], [10.554, 8.574, 7.552], [7.729, 4.342, 4.341], [8.646, 0.225, 4.619], [6.533, 1.184, 1.654], [2.779, 2.648, 1.035], [0.576, 0.659, 9.084], [7.174, 7.788, 3.562], [1.31, 5.564, 5.945]], "O": [[6.393, 2.606, 3.522], [0.213, 4.483, 0.064], [3.1, 1.88, 6.011], [7.148, 0.27, 7.885], [4.958, 6.644, 0.61], [8.393, 2.21, 5.841], [8.944, 9.856, 9.036], [1.245, 3.565, 2.62], [7.746, 2.552, 0.005], [8.627, 5.302, 10.698], [5.789, 0.88, 5.502], [0.911, 6.911, 3.869], [1.154, 10.794, 7.032], [4.387, 9.808, 8.368], [3.815, 3.628, 3.23], [1.538, 9.782, 3.867], [6.142, 5.188, 9.735], [3.323, 6.403, 3.145], [6.787, 10.374, 3.318], [3.501, 7.079, 5.861], [1.207, 8.129, 5.99], [0.18, 1.175, 4.686], [1.857, 8.424, 1.729], [6.544, 6.431, 7.308], [1.332, 0.653, 1.746], [10.694, 3.905, 5.285], [1.55, 8.951, 8.787], [6.762, 5.563, 2.207], [4.191, 0.62, 1.04], [3.435, 9.689, 5.726], [8.004, 7.871, 1.387], [9.821, 4.235, 8.752], [9.463, 4.075, 2.456], [3.99, 7.067, 8.413], [3.679, 0.654, 3.728], [8.44, 10.777, 0.459], [10.945, 10.006, 10.913], [7.358, 3.087, 8.546], [5.741, 5.851, 4.488], [10.282, 1.739, 10.984], [8.519, 4.656, 6.591], [0.961, 2.839, 7.689], [9.186, 7.131, 4.178], [4.884, 1.974, 8.337], [2.692, 1.482, 9.638], [9.359, 1.497, 2.693], [2.988, 9.836, 10.907], [0.702, 6.279, 7.937], [6.113, 0.795, 10.269], [9.19, 6.881, 8.556], [3.763, 4.003, 9.492], [9.614, 1.449, 8.228], [9.887, 9.756, 2.786], [3.255, 4.577, 6.793], [9.676, 9.458, 5.611], [5.189, 3.223, 0.825], [4.204, 9.08, 3.138], [1.876, 6.603, 10.389], [3.132, 4.921, 0.933], [7.179, 8.016, 10.033], [5.628, 3.625, 6.013], [6.282, 8.88, 5.607], [10.538, 7.494, 10.865]], "Zr": [[4.974, 5.713, 6.325], [6.994, 6.414, 0.354], [4.585, 2.423, 4.544], [3.809, 5.927, 10.113], [2.882, 10.316, 2.015], [6.608, 1.981, 7.001], [1.888, 0.286, 5.318], [5.766, 3.161, 9.946], [8.914, 8.846, 10.854], [2.709, 8.037, 4.196], [2.983, 2.877, 7.833], [8.202, 0.845, 9.603], [10.793, 2.842, 3.593], [5.163, 10.209, 4.619], [4.217, 0.152, 9.865], [7.928, 5.295, 8.388], [4.68, 5.235, 2.333]]}}, "structure_relaxed_by_dft": {"cubic_cell_side_angstrom": 11.031, "positions_angstrom": {"Hf": [[10.736, 5.807, 9.663], [1.334, 8.542, 10.767], [2.8, 8.748, 7.411], [10.387, 0.259, 1.492], [9.468, 3.566, 0.526], [9.909, 3.103, 7.11], [10.771, 8.631, 4.222]], "La": [[6.387, 8.793, 8.01], [1.237, 5.892, 1.821], [10.327, 8.424, 7.528], [7.803, 4.253, 4.325], [8.565, 0.21, 4.642], [6.522, 1.146, 1.592], [2.713, 2.68, 1.031], [0.58, 0.535, 9.105], [7.329, 7.762, 3.583], [1.266, 5.582, 5.938]], "O": [[6.478, 2.548, 3.478], [0.226, 4.464, 0.078], [3.17, 1.97, 5.949], [7.126, 0.199, 7.887], [4.996, 6.648, 0.592], [8.38, 2.173, 5.908], [9.041, 9.889, 9.07], [1.306, 3.638, 2.713], [7.773, 2.543, 11.012], [8.675, 5.291, 10.737], [5.864, 0.834, 5.431], [0.962, 6.978, 3.886], [1.793, 10.832, 7.192], [4.302, 9.919, 8.388], [3.899, 3.592, 3.157], [1.604, 9.786, 3.852], [6.187, 5.177, 9.773], [3.375, 6.367, 3.176], [6.805, 10.32, 3.234], [3.511, 7.103, 5.908], [1.188, 8.222, 6.031], [0.331, 1.211, 4.833], [1.904, 8.406, 1.67], [6.401, 6.375, 7.359], [1.315, 0.698, 1.866], [10.635, 3.916, 5.265], [1.251, 8.956, 8.763], [6.822, 5.536, 2.157], [4.17, 0.588, 1.023], [3.531, 9.639, 5.656], [8.103, 7.829, 1.407], [9.782, 4.198, 8.781], [9.53, 4.036, 2.471], [3.841, 7.32, 8.565], [3.708, 0.623, 3.743], [8.44, 10.837, 0.479], [10.933, 10.0, 11.029], [7.339, 3.018, 8.534], [5.819, 5.833, 4.43], [10.377, 1.753, 0.043], [8.498, 4.645, 6.587], [0.934, 2.863, 7.62], [9.299, 7.261, 4.426], [4.83, 1.948, 8.336], [2.618, 1.596, 9.678], [9.409, 1.475, 2.81], [2.771, 9.997, 10.827], [0.544, 6.245, 7.909], [6.09, 0.817, 10.24], [9.061, 6.832, 8.616], [3.795, 4.087, 9.387], [9.654, 1.439, 8.278], [9.912, 9.763, 2.82], [3.216, 4.592, 6.743], [9.86, 9.693, 5.66], [5.16, 3.196, 0.779], [4.214, 9.081, 3.074], [1.806, 6.579, 10.389], [3.149, 4.953, 0.901], [7.144, 8.13, 10.109], [5.631, 3.579, 5.971], [6.426, 8.932, 5.6], [10.507, 7.506, 10.844]], "Zr": [[4.95, 5.66, 6.216], [7.04, 6.43, 0.338], [4.647, 2.394, 4.486], [3.784, 5.984, 10.1], [2.84, 10.306, 1.975], [6.549, 1.91, 7.011], [2.064, 0.315, 5.307], [5.746, 3.168, 9.937], [8.925, 8.908, 10.905], [2.791, 8.027, 4.195], [2.943, 2.886, 7.813], [8.182, 0.818, 9.572], [10.885, 2.794, 3.639], [5.231, 10.164, 4.551], [4.148, 0.24, 9.863], [7.887, 5.227, 8.385], [4.734, 5.237, 2.293]]}}, "run_times": ["melt and quench on the learned potential PET-MAD-S 1.6 (with VASP's single points, to correct its pressure), 6 runs (97 to 103 atoms): 8,576 to 9,511 s each on 4 vCPUs (AMD EPYC).", "r²SCAN+rVV10 relaxation in VASP, 6 runs (97 to 103 atoms): 381 to 1,513 s each on 16 vCPUs (AMD EPYC, Intel Xeon).", "r²SCAN response to a field in VASP, 4 runs (97 to 103 atoms): 2,295 to 3,594 s each on 16 vCPUs (AMD EPYC).", "r²SCAN+rVV10 force constants in VASP, 4 runs (97 to 103 atoms): 618 to 905 s each on 16 vCPUs (AMD EPYC, Intel Xeon).", "r²SCAN+rVV10 elastic constants in VASP, 6 runs (97 to 103 atoms): 1,549 to 3,043 s each on 16 vCPUs (AMD EPYC, Intel Xeon).", "HSE06 levels in VASP, 4 runs (97 to 103 atoms): 376 to 631 s each on 16 vCPUs (AMD EPYC, Intel Xeon).", "r²SCAN optical spectrum in VASP, 4 runs (97 to 103 atoms): 767 to 1,223 s each on 16 vCPUs (AMD EPYC, Intel Xeon)."]}